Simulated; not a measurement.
{"formula": "C12H10N2O", "space_group": "Pc", "property": "band gap", "method": {"name": "HSE06, without phonons or spin–orbit coupling, but for the values that name the coupling", "program": "dft", "known_error": ""}, "structure": {"cell": {"a": 5.532, "b": 6.179, "c": 14.046, "beta": 106.81}, "sites": [["C", "2a", 0, 0.012, 0], ["C", "2a", 0.0102, 0.1306, 0.2566], ["C", "2a", 0.0751, 0.3524, 0.9336], ["C", "2a", 0.103, 0.1764, 0.5665], ["C", "2a", 0.1683, 0.1729, 0.9917], ["C", "2a", 0.1969, 0.4551, 0.2122], ["C", "2a", 0.2184, 0.2636, 0.2661], ["C", "2a", 0.6673, 0.1874, 0.8938], ["C", "2a", 0.751, 0.3851, 0.1415], ["C", "2a", 0.7758, 0.1927, 0.1941], ["C", "2a", 0.8191, 0.3601, 0.8833], ["C", "2a", 0.9618, 0.4842, 0.6488], ["H", "2a", 0.0291, -0.0209, 0.2969], ["H", "2a", 0.1988, 0.4841, 0.9271], ["H", "2a", 0.3663, 0.1522, 0.0303], ["H", "2a", 0.3592, 0.4439, 0.7175], ["H", "2a", 0.4008, 0.2179, 0.3159], ["H", "2a", 0.4674, 0.1863, 0.8537], ["H", "2a", 0.5689, 0.4383, 0.0945], ["H", "2a", 0.6128, 0.089, 0.1858], ["H", "2a", 0.7399, 0.4967, 0.8362], ["H", "2a", 0.7434, 0.2482, 0.5588], ["O", "2a", 0.3318, 0.2122, 0.5951], ["N", "2a", 0.7531, 0.0172, 0.9523], ["N", "2a", 0.9246, 0.2965, 0.5907]], "relaxed_in": "r²SCAN+rVV10", "starting_structure": "a measured one from the Crystallography Open Database"}, "values": {"band_gap_eV": 3.56, "gap_type": "direct", "valence_top_at": "Γ", "conduction_bottom_at": "Γ", "least_direct_gap_eV": 3.56, "band_gap_with_spin_orbit_eV": 3.56}, "ground_state": {"method": "r²SCAN+rVV10", "program": "dft", "energy_above_hull_meV_per_atom": 187, "band_gap_eV": 2.79, "magnetic_order": "none"}, "notes_on_the_results": {"notes": ["Spin–orbit coupling doesn't change the gap in r²SCAN on this structure, and so is taken not to change HSE06's.", "The remaining notes are on the crystal's structure and ground state.", "Its volume ends 8% smaller than in the measured structure from which it began. The calculation leaves out thermal and zero-point expansion."]}, "run_times": {"this_property": ["HSE06 single point with band energies (50 atoms, 24 k-points, bands at 4 k-points): 43 s on 16 vCPUs (AMD EPYC).", "r²SCAN single point, 2 runs (50 atoms): 7 s (24 k-points) and 11 s (80 k-points) on 16 vCPUs (AMD EPYC).", "r²SCAN single point with band energies, 2 runs (50 atoms, 24 k-points): 8 s (bands at 5 k-points) and 26 s (bands at 75 k-points) on 16 vCPUs (AMD EPYC).", "r²SCAN+SOC single point with band energies (50 atoms, 24 k-points, with a search for the band edges over many further k-points): 77 s on 16 vCPUs (AMD EPYC).", "Together these used 46 vCPU-minutes.", "Of these, the runs added for a study of the band edges with spin–orbit coupling (methods run: r²SCAN, r²SCAN+SOC) used 34 vCPU-minutes.", "A calculation may also rest on runs that weren't added for it."]}}